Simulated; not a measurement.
{"formula": "ZrMnRu2", "space_group": "P4/mmm", "property": "optical response and colour of a metal", "method": {"name": "r²SCAN", "program": "dft", "known_error": "In our tests on 21 metals, its reflectance near 633 nm missed the measured one by 4 percentage points in the median, but by 19 to 28 in copper, TiN and AuAl₂, and in an earlier test by 38 in VN."}, "notes": ["The spectrum is that of independent particles, without local fields or spin–orbit coupling. The free electrons' damping isn't calculated, but taken as 0.1 eV. The transitions between bands are smeared by 0.1 eV, and their lifetimes, which would smooth peaks and dips, are left out.", "A reflectance is a flat surface's at normal incidence, and the colour is that of its mirror reflection in daylight. They and ε are means over polarisations. The film is free-standing and has that mean ε, and the sunlight is AM1.5G. The sphere is far smaller than the wavelength, and a value for a range is a mean over photon energy. The dip is the lowest clear local minimum from 390 to 750 nm, and its place is only rough.", "These are the figures of the magnetic order that is given, and can change much with that order. The plasma energy and colour can be far off if the moments are false.", "The lowest plasmon is taken as the first energy at which ε₁ rises through zero with an ε₂ under 2, or under 5 if that zero is sharp. The strongest peak of energy loss can lie far higher. Over 8 eV ε₁ often grazes zero, so the plasmon can be many eV wide, and another zero could have counted. Its energy hasn't been tested against measurement.", "The remaining notes are on the crystal's structure and ground state.", "r²SCAN can give a metal moments that are too large, or that the real one lacks, and can choose the wrong order."], "structure": {"cell": {"a": 4.392, "c": 3.204}, "sites": [["Zr", "1a", 0, 0, 0], ["Mn", "1c", 0.5, 0.5, 0], ["Ru", "2e", 0, 0.5, 0.5]], "relaxed_in": "r²SCAN", "starting_structure": "a calculated one from the Alexandria database"}, "values": {"unscreened_plasma_energy_of_free_electrons_eV": 4.95, "least_unscreened_plasma_energy_over_polarisations_eV": 4.8, "polarisation_of_plasmon_and_onset": "none, as they are those of the mean ε", "lowest_plasmon_eV": 12.22, "interband_onset_eV": null, "reflectance_percent": {"450 nm": 51, "550 nm": 51, "633 nm": 51, "650 nm": 51}, "permittivity_at_633_nm": {"ε1": 7.0, "ε2": 22}, "dip_in_reflectance": {"wavelength_nm": 670, "reflectance_percent": 51}, "interband_ε2": {"0.5 eV": 45, "0.75 eV": 39, "1 eV": 30, "1.25 eV": 31, "1.5 eV": 27, "2 eV": 21, "3 eV": 23, "5 eV": 13}, "colour_CIELAB": {"L*": 77, "a*": 0, "b*": 0, "C*": 0}, "sunlight_absorbed_by_an_opaque_piece_percent": 43, "daylight_through_a_10_nm_film_percent": 20, "width_of_hyperbolic_range_eV": 0.0, "absorption_of_a_small_sphere_in_water_um2_per_um3": {"400 to 700 nm": 9.9, "700 to 1350 nm": 5.0}, "mean_interband_ε2_from_800_to_2500_nm": 34}, "ground_state": {"method": "r²SCAN", "program": "dft", "energy_above_hull_meV_per_atom": 14, "magnetic_order": "ferromagnetic"}, "notes_on_the_results": {"notes": ["The free electrons' plasma energy is 4.95 eV (4.8 across c and 5.2 along c). The mean ε₁ first rises through zero at 1.04 eV, but with an ε₂ of 33 that is too damped to count as a plasmon. The lowest zero that is sharp, or has little loss, is the plasmon at 12.22 eV.", "The mean ε₂ of the transitions between bands is already over 1 at 0.3 eV, the lowest energy that is looked at, so no onset is given. A clear window, in which it stays under 1 just above the plasmon, is looked for only where the plasmon lies under 5 eV.", "The absorption of a small sphere of it in water has no strong, clear peak between 0.5 and 5 eV, but rises to 36 μm² per μm³ by 5 eV. The sphere's plasmon needs ε₁ near −3.5 and a small ε₂.", "From 1.41 eV to 1.72 eV, ε₁ is negative for one polarisation and positive for another, and that is the widest of several such stretches. But to count as hyperbolic it has to be larger in size than ε₂ in both, and no such range is 0.05 eV wide. Within that stretch it comes nearest at 1.62 eV, where ε is 1.6 + 23i across c and −1.7 + 25i along c."]}, "run_times": {"this_property": ["r²SCAN single point with independent-particle optics (4 atoms, 3,328 k-points, 832-point k-mesh for the optics, 73 bands, k·p interpolation between the k-points, spin-polarised): 2.6 min on 4 vCPUs (Intel Xeon)."]}}